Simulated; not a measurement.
{"material": "Fm-3m Co(100) on Pm-3m TaIr₃(100)", "family": "joints between two conductors", "design": {"substrate": "TaIr3", "film": "Co Fm-3m", "fit": 1}, "method": "One abrupt interface between two stoichiometric slabs in vacuum, at 0 K, with the film strained to the substrate. Indices are on the axes of each space group's standard setting. Each crystal was relaxed beforehand in r²SCAN+rVV10 in VASP. The learned potential PET-MAD ranked its faces and endings, and with D3 chose the arrangement, and but for magnetic metals and some other magnets set the film's thinning and inner displacements and each slab's far face, which DFT holds as they are. r²SCAN+rVV10 in our DFT code (PAW, 480 eV, dipole correction) relaxed up to 6 Å on each side of the interface, and the same atoms of each slab alone, for up to three pairs of endings. The values are those of the pair with the highest work of separation less the cost of its two cuts, which is the potential's less what the bare slabs gain in DFT.", "check_against_measurements": {"summary": "The works were compared with published values for 30 pairs. The 6 pairs of solid elements, whose values rest on estimated surface energies, were 0.27 J/m² off (root mean square), but the 24 of a metal on a carbide, nitride or boride, mostly measured as liquid drops and then raised by 28% (the median by which the solid metals' calculated surface energies exceed their liquids' measured surface tensions), were 1.3 J/m² too high on average, and their differences hardly beat predicting none (1.15 against 1.26 J/m²). The work functions of 41 faces, nearly all of elements, were 0.31 eV off, and 0.11 eV too low on average. Works between other compounds, and the distance, are unchecked. About a fifth of the library was added after this comparison: most of its magnets, ordered alloys and semimetals, every crystal of over 24 atoms, and those with Pr, Nd or a noble gas.", "properties": {"work of separation": {"bar": "missed, with an error in a change of 1.18 J/m², against a bar of 0.45 and 1.44 for predicting no change", "least_change_taken_as_resolved": "1.45 J/m²"}, "contact potential": {"bar": "missed, with an error in a change of 0.41 eV, against a bar of 0.30 and 0.82 for predicting no change", "least_change_taken_as_resolved": "0.45 eV"}}}, "warnings": ["Nothing tests how far the two crystals would react in time, or whether this interface could be grown. Other faces, endings or oxygen contents can give very different values."], "substrate": {"formula": "TaIr3", "space_group": "Pm-3m", "lattice_lengths_A": [3.886, 3.886, 3.886], "face": "(100)", "cells_in_the_ending": 1, "outer_planes_before_relaxing": "TaIr, Ir₂ at 1.9 Å", "on_the_relaxed_bare_face": "each element's outermost atom lies at a depth of 0.0 Å for Ir and 0.0 Å for Ta", "bare_work_function_eV": 5.13}, "film": {"formula": "Co", "space_group": "Fm-3m", "lattice_lengths_A": [3.502, 3.502, 3.502], "face": "(100)", "cells_in_the_ending": 1, "outer_planes_before_relaxing": "Co, Co at 1.8 Å", "note": "The lattice lengths are the unstrained crystal's, and the bare levels the strained film's.", "bare_work_function_eV": 4.48}, "fit": "5 cells of Co(100) on 2 of TaIr₃(100), with [031] along [011], in 30.2 Å² and 59 atoms; the film is strained by −0.8% and −0.8% in the plane and +0.8% along its normal", "values": {"work_of_separation_J_per_m2": 5.0, "shortest_distance_across_A": 2.42, "contact_potential_eV": -0.65}, "standard_errors": {}, "definitions": {"work_of_separation_J_per_m2": "The energy to part the interface into two relaxed slabs, with the film still strained.", "shortest_distance_across_A": "The shortest distance between an atom of the substrate and one of the film.", "contact_potential_eV": "The film's work function less the substrate's, on the bare faces that join."}, "search": ["the learned potential PET-MAD, with D3's dispersion, relaxed 32 placings of 2 pairs of endings, and has a work of separation of 5.84 J/m² for this one", "TaIr₃ ends, before relaxing and in one cell of its face, in TaIr, Ir₂ at 1.9 Å", "the potential has no spin, and was given Ni in place of Co", "in the search, ferromagnetic Co kept its bulk's structure throughout"], "other_endings": ["in the same DFT with TaIr₃ ending in Ir₂, TaIr at 1.9 Å, which ranks 0.24 J/m² behind: contact potential −0.55 eV and work of separation 4.72 J/m², with a bare work function of 5.04 eV for TaIr₃ and Co–Ir nearest across (its joined cell's furthest atom, of Co, moved 0.20 Å)"], "bonding": "shortest distance across 2.42 Å (Co–Ir, the film's atom first); contacts within 1.17 times their covalent radii and 0.7 Å of both atoms' shortest: Co–Ir 19.9 per nm² at 2.42–2.82 Å, Co–Ta 19.9 per nm² at 2.46–2.85 Å", "structure": {"cell_A": [[3.886, 3.886, 0.0], [-3.886, 3.886, 0.0], [0.0, 0.0, 35.84]], "symbols": "Ir Ir Ta Ir Ir Ir Ta Ir Ir Ir Ta Ir Ir Ir Ta Ir Ir Ir Ta Ir Ir Ir Ta Ir Co Co Co Co Co Co Co Co Co Co Co Co Co Co Co Co Co Co Co Co Co Co Co Co Co Co Co Co Co Co Co Co Co Co Co", "substrate_atoms": 24, "positions_from_the_learned_potential_A": [[0.0, 1.94, 6.76], [-1.94, 3.88, 6.76], [-3.88, 3.89, 8.55], [-1.94, 5.83, 8.59], [0.0, 1.94, 10.56], [-1.94, 3.89, 10.56], [-3.85, 3.89, 12.47], [1.93, 1.97, 12.5], [0.0, 1.94, 14.53], [-1.94, 3.89, 14.36], [3.58, 3.83, 16.43], [-1.88, 5.5, 16.44], [0.0, 5.83, 6.76], [1.95, 3.88, 6.76], [0.0, 3.89, 8.55], [1.94, 5.83, 8.59], [0.0, 5.83, 10.56], [1.94, 3.89, 10.56], [-0.04, 3.88, 12.47], [1.95, 5.8, 12.5], [0.0, 5.83, 14.46], [1.94, 3.89, 14.39], [0.31, 3.93, 16.43], [-2.0, 2.27, 16.45], [0.0, 5.82, 29.08], [0.78, 4.27, 27.31], [0.0, 5.82, 25.55], [0.78, 4.27, 23.78], [0.0, 5.82, 22.02], [0.78, 4.27, 20.25], [0.0, 5.82, 18.49], [2.33, 5.05, 29.08], [3.11, 3.49, 27.31], [2.33, 5.05, 25.55], [3.11, 3.49, 23.78], [2.33, 5.05, 22.02], [3.11, 3.49, 20.25], [2.33, 5.05, 18.49], [-0.77, 3.49, 29.08], [0.0, 1.94, 27.31], [-0.77, 3.49, 25.55], [0.0, 1.94, 23.78], [-0.77, 3.49, 22.02], [0.0, 1.94, 20.25], [-0.77, 3.49, 18.49], [1.56, 2.72, 29.08], [-1.55, 5.05, 27.31], [1.56, 2.72, 25.55], [-1.55, 5.05, 23.78], [1.56, 2.72, 22.02], [-1.55, 5.05, 20.25], [1.56, 2.72, 18.49], [-3.11, 4.27, 29.08], [-2.33, 2.72, 27.31], [-3.11, 4.27, 25.55], [-2.33, 2.72, 23.78], [-3.11, 4.27, 22.02], [-2.33, 2.72, 20.25], [-3.11, 4.27, 18.49]], "relaxed_positions_A": [[0.0, 1.94, 6.76], [-1.94, 3.88, 6.76], [-3.88, 3.89, 8.55], [-1.94, 5.83, 8.59], [0.0, 1.94, 10.56], [-1.94, 3.89, 10.56], [-3.87, 3.89, 12.47], [1.94, 1.95, 12.49], [-0.0, 1.94, 14.47], [-1.94, 3.89, 14.44], [3.75, 3.89, 16.35], [-1.91, 5.73, 16.39], [0.0, 5.83, 6.76], [1.95, 3.88, 6.76], [0.0, 3.89, 8.55], [1.94, 5.83, 8.59], [0.0, 5.83, 10.56], [1.94, 3.89, 10.56], [-0.02, 3.88, 12.47], [1.95, 5.82, 12.49], [-0.0, 5.83, 14.44], [1.94, 3.89, 14.43], [0.14, 3.89, 16.35], [-1.98, 2.04, 16.39], [0.0, 5.82, 29.09], [0.78, 4.27, 27.33], [0.0, 5.82, 25.56], [0.78, 4.27, 23.8], [0.0, 5.82, 22.04], [0.75, 4.28, 20.28], [0.0, 5.82, 18.38], [2.33, 5.05, 29.09], [3.11, 3.49, 27.33], [2.33, 5.05, 25.56], [3.11, 3.49, 23.8], [2.34, 5.04, 22.03], [3.14, 3.48, 20.28], [2.36, 4.98, 18.57], [-0.77, 3.49, 29.09], [0.0, 1.94, 27.33], [-0.77, 3.49, 25.56], [0.0, 1.94, 23.8], [-0.78, 3.48, 22.02], [0.0, 1.94, 20.27], [-0.86, 3.45, 18.55], [1.56, 2.71, 29.09], [-1.55, 5.05, 27.33], [1.56, 2.71, 25.56], [-1.55, 5.05, 23.8], [1.55, 2.72, 22.03], [-1.52, 5.08, 20.29], [1.53, 2.78, 18.58], [-3.11, 4.27, 29.09], [-2.33, 2.71, 27.33], [-3.11, 4.27, 25.56], [-2.33, 2.71, 23.8], [-3.1, 4.28, 22.02], [-2.36, 2.68, 20.29], [-3.02, 4.31, 18.55]], "largest_force_eV_per_A": 0.04}, "run_times": ["structure search with the learned potential PET-MAD and D3 (59 atoms): 99 s on 16 vCPUs (AMD EPYC).", "r²SCAN+rVV10 relaxation of a slab in our DFT code, 5 runs (24 to 59 atoms): 30 to 612 s each on 16 vCPUs (AMD EPYC, Intel Xeon).", "r²SCAN+rVV10 single point of a slab in our DFT code, 5 runs (24 to 59 atoms): 17 to 446 s each on 16 vCPUs (AMD EPYC)."]}